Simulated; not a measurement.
{"material": "Hf0.5Zr0.5O2 with Sn on 6.25% of the cation sites, as a (111) film at +2% biaxial strain", "series": ["Hf0.5Zr0.5O2 with 2 X on cation sites, in a cell of 32 formula units, as a (111) film at +2% strain: the element X changes", "Hf0.5Zr0.5O2 with 2 Sn on cation sites, in a cell of 32 formula units, as a (111) film: the strain changes", "Fluorite oxides with 2 Sn on cation sites, in a cell of 32 formula units, as a (111) film at +2% strain: the host changes"], "method": "Plane-wave PAW DFT in our DFT code, with static nuclei, in a neutral periodic cell of 32 formula units, Hf15Zr15Sn2O64. Structures were searched with the learned potential PET-MAD, which also proposed the steps, and relaxed on r²SCAN+rVV10's forces at the k-point (¼, ¼, ¼). Values in r²SCAN, PBEsol and LDA are each relaxed again in that functional, on its own lattice, and HSE06's are single points on the r²SCAN+rVV10 structures. Energies, gaps and charges are taken on four k-points that include Γ, after a search for lower electronic states, which also tries spin in the main method, and in the others if the gap is narrow. A gap is between the last filled and the first empty level there, a defect's included. The smooth cutoff is centred at 570 eV, or 510 eV in HSE06. The film is a bulk cell with no surfaces, whose plane is held at this strain from the same composition's stress-free polar phase (positive is tensile). It can stretch and shear out of that plane. The polar phase's long axis is a, its polar and spacer layers alternate along b, and its polar axis is c. Space groups are those of the pure oxides. The starting state was tested for a plateau by relaxing its atoms further, towards 0.001 eV/Å, and then its cell if they moved, and any fall of over 0.5 meV per formula unit was kept. The reversed states and any minimum on a route weren't tested so. The cations are in one fixed quasi-random arrangement. Coordinations are Hoppe's effective ones, with their weighted bond lengths. The dopants' and vacancies' sites aren't searched again in the reversed state, so it can differ in energy. Uniform reversal is a climbing elastic band on which the rows of anions along c are held in step, as is the ions' net shift along a and b. The atoms are otherwise free. A barrier is its top over the starting state. That top wasn't tested for a second unstable direction, so a lower way may lie beside it. The polarisation is half the charge that a reversal moves along c, by Berry phases. Those phases, and the images' and the reversed state's energies, are at (¼, ¼, ¼). The steepest slope is the field along c at which the band's own path would run downhill throughout. Nothing is relaxed in a field, so it only estimates the intrinsic coercive field. Real films switch by nuclei and moving walls, at lower fields. The free path holds no atoms, and its barrier depends on the cell's size. It was searched with PET-MAD, on which its way between the saddles rests. The other methods have only the saddle that is highest in the main one.", "known_errors": ["The checks against measurements give mean differences, for r²SCAN+rVV10 unless another method is named. Our marks were set beforehand. A value's is in brackets, and changes between compositions or stresses have to be within 50% of their size, with 80% going the right way.", "The polarisation by the tetragonal route, against spontaneous ones inferred from Y-doped HfO2 films: 12% off on 3 values (mark 20%). This met our marks.", "That polarisation, against √3 times the remanent one of (111) HfO2 films with Ce, Y or Zr: 2.1 times as large on 5 values (mark 20%); the changes are 46% off; 2 of 2 go the right way. This missed our marks. A remanent value counts only the part of a film that is polar and switches.", "The steepest slope of a uniform reversal's energy against its polarisation, on the route where it's least, against the coercive fields along c of (111) HfO2 films with Ce, Y or Zr: 7.7 times as large on 5 values (mark 50%). This missed our marks. Films switch by nuclei and moving walls.", "Barriers have no measured values. Other dopants weren't checked, nor the effects of vacancies or strain.", "VASP's r²SCAN+rVV10 differs by 4% on 22 barriers (of 74 meV per formula unit on average).", "In undoped crystals, on 24 barriers (of 106 meV per formula unit on average), the differences from the RPA are 5% for r²SCAN+rVV10, 7% for r²SCAN, 5% for PBEsol, 9% for LDA and 12% for HSE06.", "The free path is searched twice, the second time harder, and the lower sound one is kept. ", "Our DFT code warns that the Berry phases' mesh is coarse, but 2×2×4 k-points changed 15 polarisations by 0.3% at most.", "Another quasi-random arrangement of the dopants changed 48 uniform barriers by 11% on average, and 37 meV per formula unit at most."], "starting_state": {"r²SCAN+rVV10": {"a_b_c_A": [5.316, 5.073, 5.095], "angles_deg": [91.5, 91.3, 91.2], "volume_per_cation_site_A3": 34.33, "by_element": {"Sn": {"coordination": 6.0, "bond_A": 2.093, "bader_charge_e": 2.58}, "Hf": {"coordination": 6.6, "bond_A": 2.137, "bader_charge_e": 2.73}, "Zr": {"coordination": 6.6, "bond_A": 2.152, "bader_charge_e": 2.69}, "O": {"coordination": 3.3, "bond_A": 2.141, "bader_charge_e": -1.35}}, "mean_anion_shifts_from_fluorite_A": {"tetragonal_along_a": 0.376, "polar_along_c": 0.248, "antipolar_along_c": 0.267}, "mean_stress_in_the_plane_GPa": 5.8}, "gap_eV": {"r²SCAN+rVV10": 4.33, "HSE06": 5.43}}, "uniform_reversal": {"by the tetragonal structure": {"motion": "The threefold oxygens go back through their fluorite sites, and the same layers end polar.", "polarisation_uC_per_cm2": {"r²SCAN+rVV10": 45.0, "r²SCAN": 41.8, "PBEsol": 46.0, "LDA": 49.5}, "steepest_slope_as_a_field_there_and_back_MV_per_cm": {"r²SCAN+rVV10": [10.5, 10.9], "r²SCAN": [9.8, 9.9], "PBEsol": [9.9, 10.1], "LDA": [10.6, 10.6]}, "r²SCAN+rVV10": {"band": "It began as a straight one by the undistorted tetragonal structure, since a band by way of the relaxed tetragonal minimum was higher.", "polarisation_normal_to_the_film_uC_per_cm2": 25.7, "anions'_mean_travel_against_the_cations_A": 0.501, "effective_charge_of_an_anion_over_that_travel_e": -1.93, "images": {"charge_switched_uC_per_cm2": [0.0, 6.6, 13.2, 20.7, 30.7, 43.2, 48.0, 58.8, 63.7, 70.5, 77.3, 83.7, 90.1], "largest_force_left_eV_per_A": 0.03}}, "top": {"r²SCAN+rVV10": {"a_b_c_A": [5.259, 5.097, 5.089], "angles_deg": [91.3, 92.0, 91.6], "volume_per_cation_site_A3": 34.06, "by_element": {"Sn": {"coordination": 5.3, "bond_A": 2.071, "bader_charge_e": 2.58}, "Hf": {"coordination": 6.1, "bond_A": 2.122, "bader_charge_e": 2.73}, "Zr": {"coordination": 6.2, "bond_A": 2.141, "bader_charge_e": 2.69}, "O": {"coordination": 3.1, "bond_A": 2.128, "bader_charge_e": -1.35}}, "mean_anion_shifts_from_fluorite_A": {"tetragonal_along_a": 0.317, "polar_along_c": -0.074, "antipolar_along_c": -0.061}, "mean_stress_in_the_plane_GPa": 3.5}, "gap_eV": {"r²SCAN+rVV10": 4.45, "HSE06": 5.55}}}, "with the layers changing roles": {"motion": "The spacer layers turn polar as the polar ones turn into spacers. Halfway is the Pbcn structure, or the tetragonal one where the antipolar shift vanishes.", "HSE06_along_the_band": {"about": "The r²SCAN+rVV10 top is image 8, where the start is 0. HSE06 was run on each inner image whose r²SCAN+rVV10 energy over the start is positive and exceeds 80% of HSE06's at that top, and its highest counts as its top. Its own path wasn't relaxed."}, "another_way": "In r²SCAN+rVV10 this band keeps an antipolar shift halfway, as the Pbcn structure does. A second band to the same state, begun by the tetragonal structure, has a barrier of 39.2 meV per formula unit. So this route's other values aren't for the lowest way to that state. It's also under the other routes' barriers to reversal.", "polarisation_uC_per_cm2": {"r²SCAN+rVV10": 44.4, "r²SCAN": 40.9, "PBEsol": 45.5, "LDA": 49.2}, "steepest_slope_as_a_field_there_and_back_MV_per_cm": {"r²SCAN+rVV10": [11.1, 11.2], "r²SCAN": [7.6, 7.8], "PBEsol": [12.0, 11.9], "LDA": [15.5, 15.6]}, "antipolar_shift_near_halfway_A": {"r²SCAN+rVV10": 0.33, "r²SCAN": 0.34, "PBEsol": 0.33, "LDA": 0.29}, "r²SCAN+rVV10": {"polarisation_normal_to_the_film_uC_per_cm2": 25.3, "anions'_mean_travel_against_the_cations_A": 0.495, "effective_charge_of_an_anion_over_that_travel_e": -1.92, "images": {"charge_switched_uC_per_cm2": [0.0, 7.3, 15.0, 23.8, 33.4, 38.2, 44.4, 50.6, 55.8, 65.2, 73.6, 81.4, 88.8], "largest_force_left_eV_per_A": 0.03}}, "top": {"r²SCAN+rVV10": {"a_b_c_A": [5.498, 5.028, 5.169], "angles_deg": [91.2, 88.5, 89.6], "volume_per_cation_site_A3": 35.7, "by_element": {"Sn": {"coordination": 5.9, "bond_A": 2.068, "bader_charge_e": 2.6}, "Hf": {"coordination": 5.8, "bond_A": 2.09, "bader_charge_e": 2.74}, "Zr": {"coordination": 5.8, "bond_A": 2.105, "bader_charge_e": 2.7}, "O": {"coordination": 2.9, "bond_A": 2.096, "bader_charge_e": -1.36}}, "mean_anion_shifts_from_fluorite_A": {"tetragonal_along_a": 0.477, "polar_along_c": -0.069, "antipolar_along_c": 0.301}, "mean_stress_in_the_plane_GPa": 2.1}, "gap_eV": {"r²SCAN+rVV10": 4.77, "HSE06": 5.89}}}, "across the cation planes": {"motion": "The threefold oxygens go on through a plane of cations, by the Pbcm structure. That moves charge the opposite way to the other two routes.", "polarisation_uC_per_cm2": {"r²SCAN+rVV10": 74.0, "r²SCAN": 76.7, "PBEsol": 73.4, "LDA": 71.9}, "steepest_slope_as_a_field_there_and_back_MV_per_cm": {"r²SCAN+rVV10": [15.4, 16.1], "r²SCAN": [16.0, 16.7], "PBEsol": [15.7, 16.5], "LDA": [16.3, 17.5]}, "r²SCAN+rVV10": {"polarisation_normal_to_the_film_uC_per_cm2": 42.3, "anions'_mean_travel_against_the_cations_A": 0.774, "effective_charge_of_an_anion_over_that_travel_e": -2.05, "images": {"charge_switched_uC_per_cm2": [0.0, 9.0, 20.8, 36.4, 55.0, 75.6, 94.3, 111.9, 127.3, 139.0, 148.0], "largest_force_left_eV_per_A": 0.04}}, "top": {"r²SCAN+rVV10": {"a_b_c_A": [5.334, 5.024, 5.034], "angles_deg": [92.8, 91.7, 91.5], "volume_per_cation_site_A3": 33.66, "by_element": {"Sn": {"coordination": 5.8, "bond_A": 2.097, "bader_charge_e": 2.56}, "Hf": {"coordination": 6.1, "bond_A": 2.126, "bader_charge_e": 2.72}, "Zr": {"coordination": 6.0, "bond_A": 2.139, "bader_charge_e": 2.68}, "O": {"coordination": 3.0, "bond_A": 2.117, "bader_charge_e": -1.34}}, "mean_anion_shifts_from_fluorite_A": {"tetragonal_along_a": 0.357, "polar_along_c": 0.635, "antipolar_along_c": 0.634}, "mean_stress_in_the_plane_GPa": 8.1}, "gap_eV": {"r²SCAN+rVV10": 4.21, "HSE06": 5.19}}}}, "easiest_uniform_route": {"r²SCAN+rVV10": "with the layers changing roles", "r²SCAN": "with the layers changing roles", "note": "r²SCAN+rVV10 counts the second band with the layers changing roles. The other methods have only the first bands."}, "r²SCAN+rVV10_structure_at_the_top_by_the_tetragonal_structure": {"cell_A": [[10.516, -0.084, -0.156], [-0.204, 10.191, -0.156], [-0.204, -0.084, 10.176]], "fractional_positions": {"Sn": "0.0027 0.0016 0.0284; 0.2583 0.4947 0.2688", "Hf": "0.9963 0.0060 0.5256; 0.0020 0.2514 0.7757; 0.9958 0.5051 0.5263; 0.0017 0.7525 0.2747; 0.2433 0.2439 0.5194; 0.2416 0.7427 0.5197; 0.5086 0.2533 0.2731; 0.5069 0.2535 0.7709; 0.4958 0.5055 0.0221; 0.4946 0.5061 0.5250; 0.5080 0.7528 0.2723; 0.7546 0.0008 0.7665; 0.7413 0.2437 0.0177; 0.7446 0.2435 0.5191; 0.7422 0.7448 0.0187", "Zr": "0.0016 0.2530 0.2717; 0.9985 0.5016 0.0268; 0.0047 0.7527 0.7765; 0.2546 0.9950 0.2687; 0.2509 0.9942 0.7658; 0.2467 0.2424 0.0198; 0.2505 0.4935 0.7663; 0.2498 0.7404 0.0199; 0.4942 0.0059 0.0237; 0.4937 0.0066 0.5241; 0.5067 0.7532 0.7699; 0.7545 0.9951 0.2646; 0.7539 0.4960 0.2656; 0.7548 0.4992 0.7668; 0.7453 0.7453 0.5195", "O": "0.1512 0.1165 0.1453; 0.0948 0.1262 0.3985; 0.1483 0.1221 0.6459; 0.0933 0.1174 0.8970; 0.0920 0.3601 0.1304; 0.1600 0.3721 0.3839; 0.0923 0.3683 0.6357; 0.1589 0.3611 0.8821; 0.1541 0.6149 0.1510; 0.0899 0.6296 0.4031; 0.1485 0.6210 0.6468; 0.0974 0.6193 0.8981; 0.0953 0.8635 0.1345; 0.1590 0.8688 0.3860; 0.0935 0.8700 0.6361; 0.1635 0.8609 0.8829; 0.3999 0.1346 0.1438; 0.3465 0.1292 0.3956; 0.3968 0.1332 0.6438; 0.3458 0.1234 0.8952; 0.3442 0.3883 0.1312; 0.4112 0.3824 0.3820; 0.3440 0.3844 0.6303; 0.4084 0.3774 0.8842; 0.4040 0.6358 0.1393; 0.3443 0.6280 0.3925; 0.3969 0.6328 0.6401; 0.3485 0.6222 0.8938; 0.3454 0.8853 0.1313; 0.4099 0.8820 0.3808; 0.3439 0.8833 0.6303; 0.4099 0.8787 0.8831; 0.6497 0.1220 0.1444; 0.5956 0.1206 0.3944; 0.6488 0.1237 0.6452; 0.5946 0.1216 0.8933; 0.5932 0.3697 0.1336; 0.6622 0.3636 0.3822; 0.5930 0.3707 0.6341; 0.6598 0.3679 0.8836; 0.6506 0.6208 0.1439; 0.5931 0.6194 0.3944; 0.6478 0.6223 0.6442; 0.5967 0.6215 0.8945; 0.5954 0.8693 0.1333; 0.6607 0.8640 0.3811; 0.5949 0.8723 0.6342; 0.6638 0.8676 0.8821; 0.8983 0.1203 0.1425; 0.8463 0.1301 0.3943; 0.8980 0.1294 0.6439; 0.8433 0.1426 0.8866; 0.8453 0.3741 0.1346; 0.9102 0.3859 0.3825; 0.8434 0.3825 0.6308; 0.9100 0.3914 0.8781; 0.9006 0.6226 0.1478; 0.8449 0.6304 0.3940; 0.8982 0.6289 0.6456; 0.8482 0.6377 0.8935; 0.8468 0.8723 0.1364; 0.9093 0.8857 0.3830; 0.8452 0.8837 0.6335; 0.9124 0.8955 0.8819"}}, "run_times": ["tighter r²SCAN+rVV10 relaxations of the phases in our DFT code, 7 runs (96 atoms): 62 to 115 s each on 8 vCPUs (AMD EPYC 9755).", "one route's r²SCAN+rVV10 relaxations and elastic bands in our DFT code, with starts and steps from PET-MAD, 5 runs (96 atoms): 684 to 1,477 s each on 8 vCPUs (AMD EPYC 9755).", "a search for paths with PET-MAD, and its r²SCAN+rVV10 saddles in our DFT code, 2 runs (96 atoms): 1,129 to 1,441 s each on 16 vCPUs (AMD EPYC 9755, Intel Xeon Platinum 8488C).", "r²SCAN+rVV10 single points in our DFT code, with a search for lower electronic states and Bader charges (96 atoms): 2,255 s on 8 vCPUs (AMD EPYC 9755).", "the phases, bands and saddle relaxed again in r²SCAN, in our DFT code, with steps from PET-MAD (96 atoms): 2,954 s on 8 vCPUs (AMD EPYC 9755).", "tighter r²SCAN relaxations of the phases in our DFT code (96 atoms): 330 s on 8 vCPUs (AMD EPYC 9755).", "r²SCAN single points in our DFT code, with a search for lower electronic states (96 atoms): 1,375 s on 8 vCPUs (AMD EPYC 9755).", "the phases, bands and saddle relaxed again in PBEsol, in our DFT code, with steps from PET-MAD (96 atoms): 1,752 s on 8 vCPUs (AMD EPYC 9755).", "tighter PBEsol relaxations of the phases in our DFT code (96 atoms): 309 s on 8 vCPUs (AMD EPYC 9755).", "PBEsol single points in our DFT code, with a search for lower electronic states (96 atoms): 265 s on 8 vCPUs (AMD EPYC 9755).", "the phases, bands and saddle relaxed again in LDA, in our DFT code, with steps from PET-MAD (96 atoms): 1,739 s on 8 vCPUs (AMD EPYC 9755).", "tighter LDA relaxations of the phases in our DFT code (96 atoms): 301 s on 8 vCPUs (AMD EPYC 9755).", "LDA single points in our DFT code, with a search for lower electronic states (96 atoms): 265 s on 8 vCPUs (AMD EPYC 9755).", "HSE06 single points in our DFT code, with a search for lower electronic states, 2 runs (96 atoms): 84 to 87 s each on one H100.", "r²SCAN+rVV10 single points in our DFT code, with a search for lower electronic states and Berry phases (96 atoms): 2,745 s on 8 vCPUs (AMD EPYC 9755).", "r²SCAN single points in our DFT code, with a search for lower electronic states and Berry phases (96 atoms): 2,973 s on 8 vCPUs (AMD EPYC 9755).", "PBEsol single points in our DFT code, with a search for lower electronic states and Berry phases (96 atoms): 681 s on 8 vCPUs (AMD EPYC 9755).", "LDA single points in our DFT code, with a search for lower electronic states and Berry phases (96 atoms): 609 s on 8 vCPUs (AMD EPYC 9755).", "r²SCAN+rVV10 single points in our DFT code, with a search for lower electronic states (96 atoms): 218 s on 8 vCPUs (AMD EPYC 9755)."]}